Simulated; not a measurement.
{"formula": "Bi5O7(NO3)", "space_group": "P2_1/c", "property": "point defect", "of": {"defect": "Bi vacancy", "site": ["Bi", "4e", 0.3018, 0.5613, 0.4132]}, "method": {"name": "r²SCAN supercell at one k-point, searched from several starting structures in PBEsol, corrected for its size, and set against HSE06's band edges", "program": "VASP 6.6.1, with our DFT code for the band edges and the permittivity, and pydefect 0.10.1 for the correction"}, "notes": ["Charges from +3 to −3 were calculated, in a supercell of 128 atoms whose images lie 8.7 Å apart. There, at one mean-value k-point, away from Γ, VASP relaxed 41 defect structures with PBEsol, and then, with r²SCAN, the best at each charge that the defect held. A relaxation stops, often at its first step in the second functional, once it is predicted to gain under 4 meV more in the first or 8 meV in the second, and that gain is counted. One that runs out of steps may have up to 50 meV left. The size correction (after Kumagai and Oba) uses a static permittivity of 18 to 24 by axis. Of two sites it is on the one that is lowest at a charge of −3, by 0.71 eV in PBEsol. Its other charges were started only there, and on another site its levels may differ. Of the five sites that Bi has, only three were calculated."], "caution": "Some of these results are doubtful; see the notes after them.", "structure": {"cell": {"a": 8.644, "b": 23.362, "c": 5.559, "beta": 108.34}, "sites": [["Bi", "4e", 0.0013, 0.2014, 0.1984], ["Bi", "4e", 0.3018, 0.5613, 0.4132], ["Bi", "4e", 0.3476, 0.6879, 0.905], ["Bi", "4e", 0.3478, 0.189, 0.8778], ["Bi", "4e", 0.3622, 0.0615, 0.4013], ["N", "4e", 0.0035, 0.0741, 0.6867], ["O", "4e", 0.0692, 0.6105, 0.9789], ["O", "4e", 0.0685, 0.5302, 0.7821], ["O", "4e", 0.145, 0.7453, 0.6602], ["O", "4e", 0.1496, 0.083, 0.8171], ["O", "4e", 0.1596, 0.234, 0.6006], ["O", "4e", 0.2525, 0.641, 0.529], ["O", "4e", 0.3986, 0.1455, 0.5705], ["O", "4e", 0.4579, 0.5291, 0.7729], ["O", "4e", 0.4805, 0.7427, 0.7164], ["O", "4e", 0.4877, 0.5968, 0.2937]], "relaxed_in": "r²SCAN", "starting_structure": "a measured one from the Crystallography Open Database"}, "values": {"host_band_gap_eV": 3.91, "stable_charges": [2, 1, 0, -1, -3], "transition_levels": [{"charges": "+2/+1", "above_valence_band_eV": 0.96, "below_conduction_band_eV": 2.95}, {"charges": "+1/0", "above_valence_band_eV": 1.12, "below_conduction_band_eV": 2.8}, {"charges": "0/-1", "above_valence_band_eV": 1.67, "below_conduction_band_eV": 2.25}, {"charges": "-1/-3", "above_valence_band_eV": 1.88, "below_conduction_band_eV": 2.03}], "formation_energy_with_fermi_level_at_valence_band_top_eV": {"+3": 0.98, "+2": 0.16, "+1": 1.12, "0": 2.23, "-1": 3.9, "-2": 6.2, "-3": 7.67}, "formation_energy_with_fermi_level_in_mid_gap_eV": 1.8, "growth_for_these_energies": {"chemical_potentials_from_elements_at_0_K_eV": {"Bi": -2.7}, "in_equilibrium_with": ["N₂ gas at 1000 K and 1 bar", "solid Bi₂O₃ from the Materials Project"]}, "unpaired_electrons": {"+2": 1, "+1": 2, "0": 1, "-1": 0, "-3": 0}, "capture_of_a_carrier": {"charge_before": 0, "captures": "electron", "zero_phonon_line_eV": 2.25, "relaxation_energy_eV": 1.24, "mean_phonon_energy_meV": 64, "huang_rhys_factor": null, "classical_barrier_to_nonradiative_capture_eV": 0.2, "emission_peak_if_radiative_eV": 1.01, "emission_width_at_300_K_eV": 0.72}}, "ground_state": {"method": "r²SCAN", "program": "our DFT code", "energy_above_hull_meV_per_atom": 0, "magnetic_order": "none"}, "notes_on_the_results": {"notes": ["Aligned by the mean electrostatic potential, HSE06's valence-band top lies 0.49 eV below r²SCAN's, and its conduction-band bottom 0.41 eV above r²SCAN's, whose gap is 3.01 eV with the supercell's settings. These values leave out spin–orbit coupling, which narrows the ground state's gap by 0.06 eV. Unless it is said below, a deep level stays put while those edges move, so its depth changes by that edge's shift.", "The level (−1/−3) takes more than one electron at once (negative U), and there the charge −2 lies 0.41 eV higher.", "At a charge of −3, its 3 nearest O (at first 2.06 to 2.16 Å away) move by 0.2 to 0.5 Å outwards. At a charge of −1, one O atom nearby moves 2.0 Å, and then has 1 O at 1.46 Å, while one other O atom moves 1.2 Å away from the site. At a charge of 0, with one unpaired electron and 90% of the atoms' spin on two O, one O atom nearby moves 1.9 Å, and then has 1 O at 1.33 Å, while one other O atom moves 1.3 Å away from the site. At a charge of +1, with two unpaired electrons and 96% of the atoms' spin on two O, one O atom nearby moves 1.3 Å away from the site, and then has 1 N at 1.28 Å, while 2 other O atoms move 1.1 Å towards the site, and two O have formed a bond of 1.23 Å. At a charge of +2, with one unpaired electron and 63% of the atoms' spin on two O, one O atom nearby moves 1.3 Å away from the site, and then has 1 N at 1.28 Å, while 3 other O atoms move 0.7 to 1.1 Å, and two O have formed a bond of 1.23 Å.", "By these energies the crystal can't form from N₂ and O₂ at 1000 K and 1 bar (−1.03 eV for N and −1.10 eV for O), so the growth that needs the least of those gases is taken, whether or not it is the best.", "At a charge of 0 the defect can capture an electron from the conduction-band bottom, which frees 2.25 eV. The atoms then move, by 5.8 amu^½ Å in mass-weighted distance, and give 1.24 eV to phonons, so the emission peaks at 1.01 eV. Of that relaxation, 0.14 eV is the correction for the cell's size, mostly for the ions' polarisation beyond it. The motion and its forces are only those within the cell. By the forces that set off that motion, the phonons' mean energy is 64 meV, and so the Huang–Rhys factor is 19. That makes the band 0.67 eV wide at half its height in the cold, and 0.72 eV at 300 K. The two states' parabolas cross 0.20 eV up, which is the classical barrier to capture without light. Any error in HSE06's gap passes into these energies. Stiff modes rule the phonons' mean energy, and far softer ones the atoms' motion, so that Huang–Rhys factor can't be trusted. The electron is taken from its band's edge, though by this method it first traps itself in this crystal, by 1.01 eV, which would lower the zero-phonon line by as much. In our tests in GaN, this method's emission peaks were 0.15 to 0.9 eV too low.", "At a charge of +1 at least one starting structure didn't settle, or rearranged the whole cell, and is left out. It didn't settle on every site, so a lower one may have been missed. At a charge of −1 or above, the vacancy's holes can bond the anions around it in many ways. So further starting structures brought those anions together, or moved one towards the empty site. The most promising new structures, if any, were also relaxed in r²SCAN, and count where it finds them clearly lower. A still lower one isn't ruled out.", "With the Fermi level less than 1.36 eV below the conduction-band bottom its energy is below zero, so it would form until it had pushed the Fermi level back.", "At a charge of +3, where it isn't stable, the last carriers may be the band's own, which only so small a cell holds near the defect. The charge +1 is stable by only 0.08 eV, which is within this method's error, so it may not be stable at all. Each charge's spin was chosen at a k-point that splits degenerate levels, and in PBEsol unless another came close there, so a higher one may be the true one. Only the nearest neighbours are listed, so longer bonds may be left out. In such a compound of Bi, HSE06's gap may be too wide as well as too narrow, and the levels' depths err with it. The edges' error also passes into the formation energies of charged states, and of those with a shallow or localised carrier.", "The remaining notes are on the crystal's structure and ground state.", "Without spin–orbit coupling, a wide gap in r²SCAN of an oxide of Bi is typically within about 10% of the measured edge of absorption."], "on_the_method": {"known_error": "This sort of defect wasn't checked systematically, but donors' levels deeper than 0.1 eV were 0.4 eV from measured ones on average, and anion vacancies' 0.6 eV; formation energies were 0.5 eV off for Schottky and Frenkel pairs, nearly all in halides, and a like calculation of neutral oxygen vacancies was 0.8 eV off."}}, "run_times": {"this_property": ["Our DFT code, r²SCAN single point, 2 runs (64 atoms): 11 s (12 k-points) and 36 s (40 k-points) on 16 vCPUs (AMD EPYC).", "Our DFT code, HSE06 single point with band energies (64 atoms, 6 k-points, bands at 1 k-point): 5.1 min on 32 vCPUs (AMD EPYC).", "Our DFT code, r²SCAN single point with band energies (64 atoms, 20 k-points, bands at 4 k-points): 26 s on 16 vCPUs (AMD EPYC).", "Our DFT code, r²SCAN DFPT Γ-point phonons, permittivity and Born charges with their ground state (64 atoms, 12 k-points, further k-points of its own for the field's response): 8.8 min on 16 vCPUs (AMD EPYC).", "Our DFT code, r²SCAN DFPT Γ-point phonons with their ground state (64 atoms, 40 k-points): 58 min on 16 vCPUs (AMD EPYC).", "pydefect, finite-size charge corrections, 68 runs: 2 to 6 s each on 4 vCPUs, summing to 3.6 min.", "Its runs, timed or not, include those on the perfect crystal, and any on an element, but not those behind its hull of competing phases."]}}